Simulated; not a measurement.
{"formula": "AgGeSbO5", "space_group": "C2/c", "property": "point defect", "of": {"defect": "Gd on Ag's site"}, "method": {"name": "r²SCAN supercell at one k-point, searched from several starting structures in PBEsol, relaxed in VASP, given its energies by single points in our DFT code, corrected for its size, and set against HSE06's band edges, with the 4f electrons of Gd held in the core, as many as Gd³⁺ has, but only in VASP", "program": "VASP 6.6.1 for the supercells' structures, with our DFT code for their energies, our DFT code for the band edges and the permittivity, and pydefect 0.10.1 for the correction", "known_error": "This sort of defect wasn't checked systematically, but donors' levels deeper than 0.1 eV were 0.4 eV from measured ones on average, and anion vacancies' 0.6 eV; any level at which the 4f shell of Gd gains or loses an electron is missing, and so is any charge that needs one; formation energies were 0.5 eV off for Schottky and Frenkel pairs, nearly all in halides, and a like calculation of neutral oxygen vacancies was 0.8 eV off. All those tests but the oxygen vacancies' had VASP's energies for the supercells, and not our DFT code's. The cells weren't relaxed again in our DFT code, which would usually change the energies only slightly."}, "notes": ["Charges from +2 to 0 were calculated, in a supercell of 80 atoms whose images lie 10.3 Å apart. There, at one mean-value k-point, away from Γ, VASP relaxed ten defect structures with PBEsol, and then, with r²SCAN, the best at each charge that the defect held. A relaxation stops, often at its first step in the second functional, once it is predicted to gain under 4 meV more in the first or 8 meV in the second, and that gain is counted. One that runs out of steps may have up to 50 meV left. The size correction (after Kumagai and Oba) uses a static permittivity of 9.2 to 12.0 by axis.", "Only the nearest neighbours are listed, so longer bonds may be left out.", "The remaining notes are on the crystal's structure and ground state.", "r²SCAN puts Cu's and Ag's filled d levels too high, so such a compound's gap is typically 0.8 to 1.5 eV too narrow, and can close."], "caution": "Some of these results are doubtful; see the notes after them.", "structure": {"cell": {"a": 6.84, "b": 8.999, "c": 7.301, "beta": 115.1}, "sites": [["Ag", "4e", 0, 0.3361, 0.25], ["Ge", "4e", 0, 0.6876, 0.25], ["Sb", "4a", 0, 0, 0], ["O", "4e", 0, 0.0754, 0.25], ["O", "8f", 0.1061, 0.2003, 0.6164], ["O", "8f", 0.1964, 0.4319, 0.9195]], "relaxed_in": "r²SCAN", "starting_structure": "a calculated one from the Alexandria database"}, "values": {"host_band_gap_eV": 2.1, "stable_charges": [2, 1], "further_charges_may_be_stable": true, "transition_levels": [{"charges": "+2/+1", "above_valence_band_eV": null, "below_conduction_band_eV": null}], "formation_energy_with_fermi_level_at_valence_band_top_eV": {"+2": -2.1, "+1": null}, "formation_energy_with_fermi_level_in_mid_gap_eV": 0.01, "growth_for_these_energies": {"favours_the_defect": "most", "chemical_potentials_from_elements_at_0_K_eV": {"Gd": -8.55, "Ag": 0.0}, "in_equilibrium_with": ["the phases into which the crystal would decompose, in its place", "elemental Ag", "solid GeO₂ from the Materials Project", "solid AgSbO₃ from the Materials Project", "solid SbO₂ from the Materials Project", "solid GdGeSbO₆ (structure by analogy)"]}}, "ground_state": {"method": "r²SCAN", "program": "our DFT code", "energy_above_hull_meV_per_atom": 17, "magnetic_order": "none"}, "notes_on_the_results": {"notes": ["Aligned by the mean electrostatic potential, HSE06's valence-band top lies 0.96 eV below r²SCAN's, and its conduction-band bottom 0.36 eV above r²SCAN's, whose gap is 0.79 eV with the supercell's settings. These values leave out spin–orbit coupling, which narrows the ground state's gap by 0.05 eV. Unless it is said below, a deep level stays put while those edges move, so its depth changes by that edge's shift.", "The formation energies and levels are from single points in our DFT code with r²SCAN, at the same k-point, on the structures that VASP relaxed: the perfect cell's and the defect's at a charge of +2. The elements' energies are our DFT code's too, as the chemical potentials are. The structures, the spins, the orbitals that decide which states count and the band masses are VASP's. So are r²SCAN's own gap and band edges above. In our DFT code, Gd's seven 4f electrons are in the valence, with their spins parallel to any others.", "The level (+2/+1) isn't settled: at a charge of +1, not every starting structure settled in the search for a distortion that traps its electron. It isn't known whether the defect can turn negative.", "At a charge of +2, it has 7 O at 2.29 to 2.45 Å, where Ag had 7 O at 2.35 to 2.74 Å.", "These energies put the crystal 17 meV per atom above its competing phases of other formulas, which is within the functional's error, so it is taken as level with them, which narrows the chemical potentials' range or fixes them.", "In VASP the 4f electrons of Gd are held in the core, so any band edge, level or trapping that they would bring is left out.", "These further numbers aren't settled. With a calculated band mass of 0.32 free-electron masses, a hydrogen-like model would bind the electron at a charge of +1 by roughly 0.16 eV.", "Whether a charge more negative than +1 is stable isn't known, since that turns on an energy that this method can't give.", "These numbers aren't settled, and are only for information. With the Fermi level at the valence-band top, the formation energy came out at −0.15 eV or less at a charge of +1 and 1.91 eV or less at 0. A bound isn't a run's energy, but that of the next charge with a weakly bound carrier added.", "O₂ is taken as no richer than at 1000 K and 1 bar, and all else is at 0 K. With the Fermi level less than 1.05 eV above the valence-band top its energy is below zero, so it would form until it had pushed the Fermi level back."]}, "run_times": {"this_property": ["Our DFT code, r²SCAN single point (16 atoms, 48 k-points): 9 s on 4 vCPUs (Intel Xeon).", "Our DFT code, HSE06 single point with band energies (16 atoms, 84 k-points, bands at 2 k-points): 87 s on 16 vCPUs (AMD EPYC).", "Our DFT code, r²SCAN single point with band energies (16 atoms, 100 k-points, bands at 4 k-points): 13 s on 4 vCPUs (Intel Xeon).", "Our DFT code, r²SCAN DFPT Γ-point phonons, permittivity and Born charges with their ground state (16 atoms, 120 k-points, further k-points of its own for the field's response): 1.9 min on 16 vCPUs (AMD EPYC).", "pydefect, finite-size charge corrections, 6 runs: 2 to 4 s each on 4 vCPUs (AMD EPYC), summing to 19 s.", "Our DFT code, r²SCAN single point, 2 runs (80 atoms, 1 k-point): 19 s and 84 s (spin-polarised, charged cell) on 4 vCPUs (Intel Xeon).", "Its runs, timed or not, include those on the perfect crystal, and any on an element, but not those behind its hull of competing phases."]}}